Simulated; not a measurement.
{"formula": "LaPd4In8", "space_group": "I4/mmm", "property": "electric field gradients and quadrupole couplings", "method": {"name": "r²SCAN", "program": "our DFT code", "known_error": "In our tests on 74 crystals, 83 quadrupole couplings of various elements lay typically 10% from the measured ones, and within 25% four times in five, though small ones can be far off."}, "notes": ["The gradients are for atoms at rest. Vzz is the tensor's principal value of largest size. A coupling is the size of eQVzz/h, for the isotope's tabulated quadrupole moment Q (Stone, IAEA, INDC(NDS)-0833, 2021). A site's number counts its element's sites in the structure's order.", "Spin–orbit coupling is left out, which can move the gradients at and beside In. In our tests it moved some heavy elements' by next to nothing, and Bi's in Bi₂Se₃ by over half.", "The gradient at Pd is what is left of large parts that cancel. In our repeats of gradients over 0.3 × 10²¹ V/m² that passed our other checks, our DFT code's and VASP's sizes differed by over a quarter at 3 of 36 sites of Pd and 12 of 55 of Pt."], "caution": "Some of these results are doubtful; see the notes after them.", "structure": {"cell": {"a": 9.616, "c": 5.821}, "sites": [["La", "2a", 0, 0, 0], ["Pd", "8f", 0.25, 0.25, 0.25], ["In", "8i", 0.3405, 0, 0], ["In", "8j", 0.2781, 0.5, 0]], "relaxed_in": "r²SCAN", "starting_structure": "a calculated one from the Alexandria database"}, "values": {"sites": {"La": {"Vzz_1e21_V_per_m2": 5.73, "asymmetry": 0.0, "isotope": "139La", "quadrupole_coupling_size_MHz": 28.5, "highest_NQR_line_MHz": 6.12}, "Pd": {"Vzz_1e21_V_per_m2": -4.34, "asymmetry": 0.14, "isotope": "105Pd", "quadrupole_coupling_size_MHz": 69.2, "highest_NQR_line_MHz": 20.7}, "In1": {"Vzz_1e21_V_per_m2": 9.63, "asymmetry": 0.11, "Vzz_axis": "along c", "isotope": "115In", "quadrupole_coupling_size_MHz": 180, "highest_NQR_line_MHz": 29.9}, "In2": {"Vzz_1e21_V_per_m2": 9.35, "asymmetry": 0.43, "Vzz_axis": "at right angles to c", "isotope": "115In", "quadrupole_coupling_size_MHz": 175, "highest_NQR_line_MHz": 28.7}}}, "ground_state": {"method": "r²SCAN", "program": "our DFT code", "energy_above_hull_meV_per_atom": 64, "magnetic_order": "none"}, "notes_on_the_results": {"notes": ["By Löwdin's projections, In1's p orbital along the axis of Vzz holds 0.58 electrons, and the two across it 0.73 each on average; In2's p orbital along the axis of Vzz holds 0.64 electrons, and the two across it 0.75 each on average. These counts move charge from anions to cations, so they compare only between sites with like neighbours, and to about 0.03 electron. In our tests an imbalance of under 0.2 electron followed the gradient poorly.", "At La and Pd, a coarser mesh of k-points may change the gradient by up to a quarter, or by 0.04 × 10²¹ V/m² where it is small."]}, "run_times": {"this_property": ["Our DFT code, r²SCAN single point with electric field gradients (13 atoms, 768 k-points): 32 s on 16 vCPUs (Intel Xeon).", "Our DFT code, r²SCAN single point with electric field gradients (13 atoms, 320 k-points): 49 s on 4 vCPUs (Intel Xeon).", "Our DFT code, r²SCAN single point (13 atoms, 320 k-points): 78 s on 4 vCPUs (Intel Xeon).", "Together these used 17 vCPU-minutes."]}}